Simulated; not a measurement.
{"formula": "AsSeS", "space_group": "C2/m", "property": "relaxed structure and formation energy", "method": {"name": "r²SCAN+rVV10", "program": "dft", "known_error": "On layered crystals in our tests, it missed measured formation enthalpies by 0.08 eV per atom and volumes by 1.9% on average. Its competing phases and elements may have used any of our builds. Put on one zero, their energies agreed within 0.13 meV per atom in nine of ten, but about one magnetic run in fifty ended in another state."}, "notes": ["A learned potential took the relaxation's first steps, and DFT finished it. No distortion of lower symmetry was looked for, except any that an order of spins or orbitals brings, so the crystal may be unstable against one.", "The hull is built from a list of measured and predicted phases of these elements, in the same method. Most of those were relaxed by a learned potential and then loosely by DFT, which in a few left the potential's cell as it was.", "The formation energy is relative to grey As, trigonal Se and orthorhombic S₈.", "Our list of phases has no other structure of this formula, so none was compared."], "caution": "Some of these results are doubtful; see the notes after them.", "values": {"formation_energy_eV_per_atom": -0.032, "energy_above_hull_meV_per_atom": 110, "cohesive_energy_eV_per_atom": 2.98, "band_gap_eV": 0.34, "gap_is_direct": false, "least_direct_gap_eV": 0.62, "density_g_per_cm3": 4.54, "volume_Å3_per_atom": 22.65, "magnetic_order": "none", "dimensions_of_bonding": 2, "is_polar": false, "nearest_neighbours_Å": {"S–S": 2.05, "As–Se": 2.38}, "neighbours": {"As": "3 Se (1 at 2.38 and 2 at 2.76 Å) and 2 S at 2.61 Å [AsSe₃S₂ square pyramid]", "Se": "3 As (1 at 2.38 and 2 at 2.76 Å)", "S": "1 S at 2.05 Å and 2 As at 2.61 Å"}, "lowest_mixture_of_other_formulas": [{"formula": "As2SeS2", "space_group": "P2_1/c", "share_of_atoms": 0.833, "formation_energy_eV_per_atom": -0.17, "structure_is_from": "our own calculations"}, {"formula": "Se", "share_of_atoms": 0.167}], "energy_above_that_mixture_meV_per_atom": 110}, "structure": {"cell": {"a": 10.626, "b": 3.781, "c": 8.668, "beta": 128.7}, "sites": [["As", "4i", 0.2349, 0, 0.1699], ["Se", "4i", 0.4345, 0, 0.1259], ["S", "4i", 0.1203, 0, 0.5642]], "relaxed_in": "r²SCAN+rVV10", "before_relaxation": {"source": "a calculated one from the Alexandria database", "space_group": "C2/m", "cell": {"a": 11.211, "b": 3.828, "c": 8.864, "beta": 128.58}, "sites": [["As", "4i", 0.2443, 0, 0.1731], ["Se", "4i", 0.4263, 0, 0.1129], ["S", "4i", 0.1144, 0, 0.5652]]}}, "notes_on_the_results": {"notes": ["With a gap as narrow as this crystal's, r²SCAN+rVV10 can put the wrong valley lowest, as it does in Ge.", "Through its 3 Se and 2 S, As shares edges with 4 As.", "The strongest bonds, judged by their lengths, form layers, and the shortest contact between those is Se–Se at 3.24 Å.", "No moments survive from a start with parallel spins.", "The band gap is indirect, from a point near k = (0.94, 0.38, −0.47) to the zone-boundary point k = (1, 0, −0.5). The least direct gap lies at a point near k = (1, 0.08, −0.5). Here k is in the reciprocal axes of the conventional cell.", "In r²SCAN+rVV10, a gap as narrow as this crystal's is often half the real one, or less."]}, "run_times": {"relaxation_and_ground_state": ["The learned potential PET-MAD, first guess at the structure, which DFT may not use (6 atoms): 12 s on 4 vCPUs (Intel Xeon).", "r²SCAN+rVV10 single point (6 atoms, 72 k-points, spin-polarised): 4 s on 16 vCPUs (AMD EPYC).", "r²SCAN+rVV10 relaxation, 2 runs (6 atoms): 20 s (144 k-points, 11 steps) and 23 s (300 k-points, 7 steps) on 4 vCPUs (Intel Xeon 6975P-C).", "r²SCAN+rVV10 single point with band energies (6 atoms, 180 k-points, bands at 272 k-points): 22 s on 4 vCPUs (Intel Xeon Platinum 8488C).", "r²SCAN+rVV10 single point with band energies (6 atoms, 180 k-points, bands at 75 k-points): 4 s on 16 vCPUs (AMD EPYC).", "r²SCAN+rVV10 single point with band energies (6 atoms, 180 k-points, bands at 30 k-points): 4 s on one H100 GPU.", "Together these used 7.3 vCPU-minutes and 4 s of an H100."]}}